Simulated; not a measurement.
{"formula": "C3H7NS", "space_group": "P2_12_12_1", "property": "Bader charges", "method": {"name": "r²SCAN+rVV10, with Bader's analysis of the density", "program": "our DFT code", "known_error": "In our tests on over 100 crystals, our DFT code's and VASP's mean charges of an element differed by 0.01 e in the median, and by about 0.3 e at most, in perchlorates, where our DFT code's match a calculation with all the electrons."}, "notes": ["Sites are numbered by element in the order of the structure's list, and are given only where an element's atoms differ by 0.05 e or more.", "A Bader charge is not an oxidation state: in a salt it's usually smaller, and in an alloy it also counts how the atoms share the space.", "Our own script averages the atoms' charges, and gives any maximum of the density on a bond between two like atoms of a non-metal or metalloid to those atoms.", "The remaining notes are on the crystal's structure and ground state.", "In a crystal of molecules, the gap in r²SCAN+rVV10 was typically 35 to 45% narrower than by G₀W₀ in our tests."], "values": {"mean_charges_e": {"C": 0.27, "H": 0.07, "N": -1.29, "S": -0.03}, "charges_of_unlike_sites_e": {"C1": 0.32, "C2": 0.3, "C3": 0.21, "H1": 0.06, "H2": 0.06, "H3": 0.13, "H4": 0.06, "H5": 0.05, "H6": 0.08, "H7": 0.06}, "mean_basin_volumes_Å3": {"C": 9.6, "H": 6.2, "N": 11.3, "S": 31.1}}, "structure": {"cell": {"a": 4.698, "b": 5.878, "c": 16.627}, "sites": [["C", "4a", 0.1416, 0.2269, 0.4128], ["C", "4a", 0.1586, 0.6498, 0.2049], ["C", "4a", 0.1731, 0.402, 0.0869], ["H", "4a", -0.0269, 0.653, 0.2447], ["H", "4a", 0.0605, 0.4009, 0.4169], ["H", "4a", 0.0801, 0.3779, 0.0272], ["H", "4a", 0.191, 0.1616, 0.4726], ["H", "4a", 0.1653, 0.7727, 0.8763], ["H", "4a", 0.1839, 0.4697, 0.7274], ["H", "4a", 0.2491, 0.8209, 0.2028], ["N", "4a", 0.0718, 0.5825, 0.1246], ["S", "4a", 0.0807, 0.7807, 0.6197]], "relaxed_in": "r²SCAN+rVV10", "starting_structure": "a measured one from the Crystallography Open Database"}, "ground_state": {"method": "r²SCAN+rVV10", "program": "our DFT code", "energy_above_hull_meV_per_atom": 141, "magnetic_order": "none"}, "run_times": {"this_property": ["Our DFT code, r²SCAN+rVV10 single point with Bader charges (48 atoms, 100 k-points): 54 s on 16 vCPUs (Intel Xeon)."]}}